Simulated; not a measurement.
{"formula": "Sn7GeO16", "space_group": "Immm", "property": "vacancy", "of": {"defect": "O vacancy", "site": ["O", "4f", 0.2051, 0.5, 0], "charge": 0}, "method": {"name": "r²SCAN supercell, relaxed in a fixed cell", "program": "dft", "known_error": "In 25 pure metals the vacancy's energy was 0.3 eV from the measured one on average and up to 1.1 eV off, and O's in twelve oxides 0.8 eV and up to 1.9; no alloy or metallic compound was checked, and of magnetic compounds only two oxides, whose O vacancies were 0.3 and 0.9 eV too high."}, "notes": ["It is in a supercell of 120 atoms that repeats every 12.3 Å.", "In the compound the chemical potential of O is at most its element's, and wherever it is lower, the vacancy costs less by as much.", "Only the neutral defect was calculated, though in a crystal with a gap a charged one may cost less.", "An element's sites are numbered in the order in which the structure lists them.", "The values leave out spin–orbit coupling.", "The remaining notes are on the crystal's structure and ground state.", "The gap of an oxide of Zn, Cd, In or tetravalent Sn in r²SCAN is often half the real one."], "structure": {"cell": {"a": 6.671, "b": 6.682, "c": 12.634}, "sites": [["Sn", "2a", 0, 0, 0], ["Sn", "4i", 0, 0, 0.2544], ["Sn", "4j", 0.5, 0, 0.1233], ["Sn", "4j", 0.5, 0, 0.3765], ["Ge", "2c", 0.5, 0.5, 0], ["O", "4e", 0.3035, 0, 0], ["O", "4f", 0.2051, 0.5, 0], ["O", "8l", 0, 0.1872, 0.3849], ["O", "8l", 0, 0.1944, 0.1268], ["O", "8m", 0.3064, 0, 0.2491]], "relaxed_in": "r²SCAN", "starting_structure": "an ordered model of a disordered alloy, made by putting other elements into a structure from the Materials Project or the Crystallography Open Database and relaxing it with the learned potential PET-OMat"}, "values": {"formation_energy_with_its_atom_put_in_its_element_eV": 4.04, "the_same_with_no_atom_moved_eV": 4.63, "element_as": "O₂ molecules", "change_of_net_moment_muB": 0.0}, "ground_state": {"method": "r²SCAN", "program": "dft", "energy_above_hull_meV_per_atom": 20, "magnetic_order": "none"}, "notes_on_the_results": {"notes": ["Of the sites that DFT relaxed, the cheapest is O2.", "Relaxing moves the nearest atoms: 1 Ge by 0.30 Å outwards; 2 Sn by 0.07 Å inwards on average.", "The crystal's gap in r²SCAN is 1.75 eV, and the vacancy leaves 2.0 electrons in it, about 1.2 eV above the valence band.", "A learned potential (PET-OMat) gave DFT its first guesses, and found no other low minimum by pushing the atoms around this vacancy. From the undistorted crystal, DFT reached the same energy. Also relaxed: O1, 0.31 eV higher (its largest move is Sn's 0.09 Å and its highest filled level lies about 0.9 eV above the valence band); O3, 0.47 eV higher (its largest move is Sn's 0.28 Å and its highest filled level lies about 1.1 eV above the valence band); O5, 0.47 eV higher (its largest move is Sn's 0.13 Å and its highest filled level lies about 0.9 eV above the valence band); O4, 0.48 eV higher."]}, "run_times": {"this_property": ["The learned potential PET-OMat, relaxations of a supercell with a vacancy (119 atoms, 5 defect positions): 2.4 min on 16 vCPUs (AMD EPYC).", "r²SCAN relaxation in a fixed cell, 7 runs (4 k-points): from 38 s (120 atoms, 5 steps) to 63 s (119 atoms, 9 steps) on 16 vCPUs (AMD EPYC), summing to 5.7 min.", "r²SCAN single point, 18 runs (119 atoms): from 23 s (4 k-points) to 58 s (4 k-points, spin-polarised) on 16 vCPUs (AMD EPYC), summing to 13 min.", "r²SCAN single point, 2 runs (24 atoms): 10 s (20 k-points) and 22 s (80 k-points) on 4 vCPUs (AMD EPYC).", "Together these used 5.6 vCPU-hours.", "Its runs, timed or not, include those on the perfect crystal, but not any shared ones behind its element's energy."]}}